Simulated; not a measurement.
{"formula": "Ca3Au8Bi", "space_group": "P3m1", "property": "orbital make-up of the electronic states", "method": {"name": "r²SCAN, with Löwdin's projections of the states", "program": "our DFT code", "known_error": "In our tests on 61 crystals, our DFT code and VASP agreed within 0.05 eV on a centre and 1 point on a share nine times in ten, but another choice of orbitals often changes a share by 10 to 60% of itself, and typically moves a centre by 0.1 eV, or by 0.3 for an early metal's d and 0.7 for a metal's p."}, "notes": ["Our DFT code projects the states on free atoms' orbitals, made orthogonal by Löwdin's method, and our own script averages over energy, so counts and shares are approximate.", "A shell's centre is the mean energy of the middle 80% of its filled states, over all its element's atoms, and its marks are the means around their 10% and 90% points. Its count includes its share of the bonds, so a formally empty shell has one too.", "Energies are from the Fermi level, and states are counted down to −12 eV, or −17 for Bi 6s and Bi 6p. A shell may have gaps between its marks, so its centre is a mean and needn't be a level. Weight in a distant band can pull a mark far out, and the centre too.", "Densities of states are of both spins, and are converged to about 5%, except beside narrow peaks and in dips. Those at the Fermi level are averaged over about 0.1 eV, so beside a steep edge they take in its tail.", "The empty d shell of Ca is projected on for the shares, and not for the counts.", "The d shell of Ca is wide enough to take in part of the neighbours' states, so its weight at the Fermi level can be too high.", "These states are calculated without spin–orbit coupling, which would split Au 5d and Bi 6p."], "caution": "Some of these results are doubtful; see the notes after them.", "values": {"filled_shells": {"Au 5d": {"electrons_per_atom": 9.8, "centre_eV": -4.67, "lower_mark_eV": -6.2, "upper_mark_eV": -2.9}, "Bi 6s": {"electrons_per_atom": 1.9, "centre_eV": -11.0, "lower_mark_eV": -11.6, "upper_mark_eV": -5.0}, "Bi 6p": {"electrons_per_atom": 3.9, "centre_eV": -2.76, "lower_mark_eV": -6.1, "upper_mark_eV": -0.6}}, "states_at_the_fermi_level_per_eV_per_atom": 0.31, "mean_states_per_eV_per_atom_in_ranges_from_the_fermi_level": {"−1.5 to 0 eV": 0.36, "−0.3 to 0 eV": 0.28, "0 to 0.3 eV": 0.34, "0 to 1.5 eV": 0.42}, "shares_at_the_fermi_level_percent": {"Ca 3d": 19, "Au 5d": 15, "Bi 6p": 13, "Bi 6s": 1, "the rest": 52}, "states_at_the_fermi_level_per_eV_per_atom_of_its_element": {"Ca 3d": 0.24, "Au 5d": 0.069, "Bi 6s": 0.03, "Bi 6p": 0.5}}, "structure": {"cell": {"a": 5.609, "c": 9.39}, "sites": [["Ca", "1a", 0, 0, 0], ["Ca", "1a", 0, 0, 0.3915], ["Ca", "1b", "1/3", "2/3", 0.5419], ["Au", "1c", "2/3", "1/3", 0.4546], ["Au", "1c", "2/3", "1/3", 0.9581], ["Au", "3d", 0.4973, 0.5027, 0.2157], ["Au", "3d", 0.8359, 0.1641, 0.6978], ["Bi", "1b", "1/3", "2/3", 0.9105]], "relaxed_in": "r²SCAN", "starting_structure": "a calculated one from the Alexandria database"}, "ground_state": {"method": "r²SCAN", "program": "our DFT code", "energy_above_hull_meV_per_atom": 69, "magnetic_order": "none"}, "notes_on_the_results": {"notes": ["Within 1.5 eV of the Fermi level the density of states, per eV and atom and averaged over about 0.1 eV, is highest (0.56) at +0.85 eV. Within 1.5 eV of the Fermi level it is lowest (0.16) at −0.75 eV.", "The rest of the states lies in shells that aren't named, such as most elements' outer s, or in no orbital, as between the atoms. At the Fermi level it is so large that the named shells are a poor description. Most metals' empty p shells aren't projected on, so their neighbours' counts and shares take in part of that weight."]}, "run_times": {"this_property": ["Our DFT code, r²SCAN single point with density of states, 2 runs (12 atoms, 196 k-points, 1,372-point k-mesh for the density of states): 75 to 78 s each on 16 vCPUs (Intel Xeon).", "Of these, the runs added for the analysis of the shells (methods run: r²SCAN) used 20 vCPU-minutes.", "Of these, the runs added for the analysis of the Fermi level (methods run: r²SCAN) used 21 vCPU-minutes.", "A calculation may also rest on runs that weren't added for it."]}}